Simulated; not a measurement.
{"formula": "Mg4RhPdSi2", "space_group": "P-6m2", "property": "Bader charges", "method": {"name": "r²SCAN, with Bader's analysis of the density", "program": "our DFT code", "known_error": "In our tests on over 100 crystals, our DFT code's and VASP's mean charges of an element differed by 0.01 e in the median, and by about 0.3 e at most, in perchlorates, where our DFT code's match a calculation with all the electrons."}, "notes": ["Sites are numbered by element in the order of the structure's list, and are given only where an element's atoms differ by 0.05 e or more.", "A Bader charge is not an oxidation state: in a salt it's usually smaller, and in an alloy it also counts how the atoms share the space.", "Our own script averages the atoms' charges, and gives any maximum of the density on a bond between two like atoms of a non-metal or metalloid to those atoms.", "Electrons between the atoms, as in an electride, count as an atom's unless the density has a maximum there."], "values": {"mean_charges_e": {"Mg": 1.54, "Rh": -2.82, "Pd": -2.39, "Si": -0.48}, "charges_of_unlike_sites_e": {"Si1": -0.41, "Si2": -0.54}, "mean_basin_volumes_Å3": {"Mg": 6.4, "Rh": 33.9, "Pd": 31.4, "Si": 21.9}}, "structure": {"cell": {"a": 4.229, "c": 8.705}, "sites": [["Mg", "2g", 0, 0, 0.3335], ["Mg", "2h", "1/3", "2/3", 0.1606], ["Rh", "1a", 0, 0, 0], ["Pd", "1d", "1/3", "2/3", 0.5], ["Si", "1e", "2/3", "1/3", 0], ["Si", "1f", "2/3", "1/3", 0.5]], "relaxed_in": "r²SCAN", "starting_structure": "a calculated one from the Open Quantum Materials Database"}, "ground_state": {"method": "r²SCAN", "program": "our DFT code", "energy_above_hull_meV_per_atom": 9, "magnetic_order": "none"}, "run_times": {"this_property": ["Our DFT code, r²SCAN single point with Bader charges (8 atoms, 864 k-points): 20 s on 4 vCPUs (AMD EPYC)."]}}